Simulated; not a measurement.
{"formula": "Ca2Rh3Bi", "space_group": "R-3m", "property": "orbital make-up of the electronic states", "method": {"name": "r²SCAN, with Löwdin's projections of the states", "program": "our DFT code", "known_error": "In our tests on 61 crystals, our DFT code and VASP agreed within 0.05 eV on a centre and 1 point on a share nine times in ten, but another choice of orbitals often changes a share by 10 to 60% of itself, and typically moves a centre by 0.1 eV, or by 0.3 for an early metal's d and 0.7 for a metal's p."}, "notes": ["Our DFT code projects the states on free atoms' orbitals, made orthogonal by Löwdin's method, and our own script averages over energy, so counts and shares are approximate.", "A shell's centre is the mean energy of the middle 80% of its filled states, over all its element's atoms, and its marks are the means around their 10% and 90% points. Its count includes its share of the bonds, so a formally empty shell has one too.", "Energies are from the Fermi level, and states are counted down to −12 eV, or −17 for Bi 6s and Bi 6p. A shell may have gaps between its marks, so its centre is a mean and needn't be a level. Weight in a distant band can pull a mark far out, and the centre too.", "Densities of states are of both spins, and are converged to about 5%, except beside narrow peaks and in dips. Those at the Fermi level are averaged over about 0.1 eV, so beside a steep edge they take in its tail.", "The rest of the states lies in shells that aren't named, such as most elements' outer s, or in no orbital, as between the atoms. Most metals' empty p shells aren't projected on, so their neighbours' counts and shares take in part of that weight.", "The empty d shell of Ca is projected on for the shares, and not for the counts.", "The d shell of Ca is wide enough to take in part of the neighbours' states, so its weight at the Fermi level can be too high.", "These states are calculated without spin–orbit coupling, which would split Bi 6p."], "structure": {"cell": {"a": 5.653, "c": 12.87}, "sites": [["Ca", "6c", 0, 0, 0.3755], ["Rh", "9d", 0.5, 0, 0.5], ["Bi", "3a", 0, 0, 0]], "relaxed_in": "r²SCAN", "starting_structure": "a calculated one from the Alexandria database"}, "values": {"filled_shells": {"Rh 4d": {"electrons_per_atom": 8.6, "centre_eV": -1.98, "lower_mark_eV": -3.7, "upper_mark_eV": -0.6}, "Bi 6s": {"electrons_per_atom": 1.6, "centre_eV": -12.03, "lower_mark_eV": -12.3, "upper_mark_eV": -8.6}, "Bi 6p": {"electrons_per_atom": 3.6, "centre_eV": -3.96, "lower_mark_eV": -5.4, "upper_mark_eV": -1.3}}, "states_at_the_fermi_level_per_eV_per_atom": 0.51, "mean_states_per_eV_per_atom_in_ranges_from_the_fermi_level": {"−1.5 to 0 eV": 1.19, "−0.3 to 0 eV": 0.59, "0 to 0.3 eV": 0.49, "0 to 1.5 eV": 0.47}, "shares_at_the_fermi_level_percent": {"Rh 4d": 66, "Bi 6p": 11, "Ca 3d": 9, "Bi 6s": 1, "the rest": 13}, "states_at_the_fermi_level_per_eV_per_atom_of_its_element": {"Ca 3d": 0.14, "Rh 4d": 0.68, "Bi 6s": 0.02, "Bi 6p": 0.33}}, "ground_state": {"method": "r²SCAN", "program": "our DFT code", "energy_above_hull_meV_per_atom": 61, "magnetic_order": "none"}, "notes_on_the_results": {"notes": ["Within 1.5 eV of the Fermi level the density of states, per eV and atom and averaged over about 0.1 eV, is highest (1.64) at −0.90 eV. Within 1.5 eV of the Fermi level it is lowest (0.40) at the upper end of that range."]}, "run_times": {"this_property": ["Our DFT code, r²SCAN single point with density of states, 2 runs (6 atoms, 8×8×8 k-mesh, 14×14×14 k-mesh for the density of states): 10 to 12 s each on 16 vCPUs (AMD EPYC).", "Of these, the runs added for the analysis of the shells (methods run: r²SCAN) used 3.2 vCPU-minutes.", "Of these, the runs added for the analysis of the Fermi level (methods run: r²SCAN) used 2.7 vCPU-minutes.", "A calculation may also rest on runs that weren't added for it."]}}